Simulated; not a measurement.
{"formula": "Ba8Pt2AuIn", "space_group": "P2/m", "property": "Mössbauer parameters", "of": {"nucleus": "197Au"}, "method": {"name": "r²SCAN", "program": "dft", "known_error": "Those of linear gold(I) were 11 to 38% too small, and those of square-planar gold(III) up to 1.9 mm/s off, most of all where the measured one is near zero."}, "notes": ["Spin–orbit coupling is left out, which can move the gradients at and beside Pt, Au and In. In our tests it moved some heavy elements' by next to nothing, and Bi's in Bi₂Se₃ by over half.", "The line was fitted to shifts from −1.47 to +2.45 mm/s, so one outside that range may be further off."], "values": {"sites": {"Au": {"isomer_shift_mm_per_s": null, "quadrupole_splitting_mm_per_s": -1.61, "Vzz_1e21_V_per_m2": -14.0, "asymmetry": 0.7, "Vzz_axis": "towards a neighbouring Ba"}}}, "structure": {"cell": {"a": 7.675, "b": 9.67, "c": 7.868, "beta": 90.65}, "sites": [["Ba", "2m", 0.2127, 0, 0.8249], ["Ba", "2n", 0.2073, 0.5, 0.837], ["Ba", "4o", 0.2665, 0.2348, 0.3056], ["Pt", "2i", 0, 0.2468, 0], ["Au", "1g", 0.5, 0, 0.5], ["In", "1h", 0.5, 0.5, 0.5]], "relaxed_in": "r²SCAN", "starting_structure": "a calculated one from the Alexandria database"}, "ground_state": {"method": "r²SCAN", "program": "dft", "energy_above_hull_meV_per_atom": 62, "magnetic_order": "none"}, "notes_on_the_results": {"notes": ["The parameters are for atoms at rest. Velocities are for the γ ray of 77.3 keV. The splitting has the sign of eQVzz, for the ground level's tabulated quadrupole moment Q of +547 mb (Stone, IAEA, INDC(NDS)-0833, 2021).", "At Au the isomer shift comes out as +8.68 mm/s.", "By Löwdin's projections in the DFT code, Au's d orbitals hold 9.71 electrons, and dxy + dx²−y² − (dxz + dyz)/2 − dz² is −0.01, with z along the axis of Vzz. These counts move charge from anions to cations, so they compare only between sites with like neighbours, and to about 0.03 electron. A positive imbalance makes Vzz more positive, but uneven p orbitals, which aren't counted, often outweigh it.", "The isomer shift is against a source in Pt, from the density at the nucleus by a straight line that is fitted to the measured shifts of 12 sites. It misses those by nearly a fifth of their range, so the shift isn't given as a value."]}, "run_times": {"this_property": ["r²SCAN single point with electric field gradients (12 atoms, 320 k-points): 4.1 min on 4 vCPUs (Intel Xeon).", "r²SCAN single point with electric field gradients on a coarser k-mesh as a check (12 atoms, 150 k-points): 73 s on 4 vCPUs (Intel Xeon).", "r²SCAN single point (12 atoms, 150 k-points): 13 s on 16 vCPUs (AMD EPYC).", "Together these used 25 vCPU-minutes."]}}